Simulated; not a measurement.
{"formula": "CuPd2F6", "space_group": "P4_2/mnm", "property": "band gap", "method": {"name": "HSE06, without phonons or spin–orbit coupling", "program": "dft", "known_error": "In our tests on 44 magnetic insulators of 3d metals, HSE06 missed the measured gap, mostly an edge of absorption, by 0.7 eV on average, and was usually too wide."}, "notes": ["HSE06's band edges were sought on its k-mesh, at points where the ground state's bands lie at or near their edges, and where its own levels pointed to a narrower gap. So a place that symmetry doesn't fix is usually taken from those bands, and is only rough.", "Excitations within a partly filled d shell can absorb light far below this gap.", "Coordinates of k are in the reciprocal axes of the conventional cell.", "The remaining notes are on the crystal's structure and ground state.", "r²SCAN can choose the wrong magnetic order, or give one to a crystal that really has none."], "structure": {"cell": {"a": 4.846, "c": 9.968}, "sites": [["Cu", "2a", 0, 0, 0], ["Pd", "4e", 0, 0, 0.3355], ["F", "4f", 0.2801, 0.2801, 0], ["F", "8j", 0.3096, 0.3096, 0.3368]], "relaxed_in": "r²SCAN", "starting_structure": "a calculated one from the Alexandria database"}, "values": {"band_gap_eV": 3.11, "gap_type": "indirect", "valence_top_at": "X", "conduction_bottom_at": "M", "least_direct_gap_eV": 3.38, "least_direct_gap_at": "near k = (0.32, 0.32, 0)"}, "ground_state": {"method": "r²SCAN", "program": "dft", "energy_above_hull_meV_per_atom": 24, "band_gap_eV": 0.57, "magnetic_order": "antiferromagnetic"}, "run_times": {"this_property": ["HSE06 single point with band energies (18 atoms, 75 k-points, bands at 6 k-points, spin-polarised): 83 s on 16 vCPUs (AMD EPYC)."]}}